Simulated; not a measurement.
{"material": "amorphous SiO₂/largely crystalline HfO₂ with an oxide layer of 50% Po and 50% Ta", "family": "dipole layers between amorphous silica and largely crystalline hafnia", "design": {"dopant": "Po", "codopant": "Ta", "share": 50}, "added_cations_1e14_per_cm2": {"Po": 3.63, "Ta": 3.63}, "method": "Learned potentials made this structure. NEP89 quenched the two films, and PET-MAD relaxed them, and then, with every mass set to 25 u, melted the middle of the stack at 5000 K, held it at 3200 K for 4.5 ps, cooled it to 1400 K in 9 ps and then to 100 K, and relaxed it. r²SCAN at 500 eV (PAW, Γ point, dipole correction) then relaxed it for up to 12 steps, towards 0.12 eV/Å. Atoms tagged 0 stayed where the potentials put them, and those tagged 2 moved as one body. The undoped stacks' and crystalline oxides' values were calculated beforehand in the DFT code, with the same PAW files. A threshold shift is the vacuum step of a blank, which is the same stack with a layer of HfO₂, less this stack's.", "check_against_measurements": "This method missed its check: for six elements, differences between mean shifts were 0.32 V off, where 0.25 was allowed and predicting no change gives 0.44. That supports a large change's direction, and not its size. The other quantities are unchecked. No measured shift was compared for Po.", "limits": "There is no silicon channel, gate metal or fixed charge, and the layer was put at the interface by hand. The potentials have no explicit long-range electrostatics. PET-MAD's energies favour large dipoles more than r²SCAN's do, so it probably exaggerates differences between layers. The slab's free faces can set its gap. The melt's height is fixed by an assumed volume for each oxide, which the added thickness mostly repeats.", "note": "This is one small glass. Its step scatters from glass to glass by 0.6 to 1.2 V, depending on the layer, so only the mean of many is a prediction. A state's shares are as the DFT code divides it among the atoms, and another division would give other shares.", "zero_of_the_shifts": "The blank only adds HfO₂ to HfO₂, which should shift nothing, yet its vacuum step lies 0.26 ± 0.05 V from that of the stack with no layer, for an unknown cause. So the zero of these shifts is unsure by about that much, and those from the blank were mostly more negative than the measured ones.", "threshold_shift_of_all_cells_V": {"mean": -0.796, "standard_error": 0.076, "cells": 125, "mean_from_the_stack_with_no_layer": -0.512}, "r2SCAN": {"vacuum_step_hafnia_less_silica_eV": -0.274, "slab_gap_eV": 3.172, "highest_filled_state_shares": {"O": 0.95, "Si": 0.0, "Hf": 0.05, "Po": 0.0, "Ta": 0.0}, "lowest_empty_state_shares": {"O": 0.44, "Si": 0.02, "Hf": 0.03, "Po": 0.36, "Ta": 0.16}, "threshold_shift_V": -1.286, "largest_force_left_eV_per_angstrom": 0.182, "dopants": {"Po": {"effective_coordination_number": 3.88, "oxygen_bond_angstrom": 2.083, "share_of_its_oxygens_on_Si": 0.29, "share_of_its_oxygens_on_Hf": 0.14}, "Ta": {"effective_coordination_number": 5.13, "oxygen_bond_angstrom": 1.965, "share_of_its_oxygens_on_Si": 0.11, "share_of_its_oxygens_on_Hf": 0.47}}, "Si_O_Si_bridges": 45, "oxygens_on_one_Si": 6, "O_O_bonds": 0}, "structure_from_the_learned_potentials": {"cell_angstrom": [10.5, 10.5, 30.0], "elements": "O O Si O O O O Si Si O O Si O O O Si O O Si Si Si O O Si O O O Si O O Si Si O O O O O Si Si O O O Si Si O O Si O O Si O O O O O O O O O Si O Si Si O O O O Si Si O O Si O Hf O Hf O Hf Hf O O Hf Hf O O O O Hf O O O O O O O Hf O Hf O Hf O Hf O O Hf O O Hf O O O Hf O Hf O O O O O Hf O O O Hf O O O O Hf Hf O Hf Hf Hf O O O Hf O O O O O Hf O Po Ta O O O Po Po O O O Po O O O O Ta O O O O O Ta O O Ta", "tags": "01110100010100111001001000001100110001001010111011101010000110101111011111221112112122221122211211111212211122222222111112111212122112122221122211111111111111111111111111", "positions_angstrom": [[2.293, 9.936, 7.354], [7.825, 0.559, 10.081], [4.928, 7.975, 11.891], [3.047, 5.058, 11.18], [10.026, 10.475, 7.56], [9.246, 2.596, 14.055], [7.614, 9.796, 6.251], [3.198, 8.731, 6.76], [0.568, 2.601, 8.827], [5.231, 0.515, 10.749], [9.346, 1.275, 5.463], [2.808, 9.878, 12.672], [1.461, 1.271, 8.835], [9.196, 4.045, 5.594], [6.421, 4.803, 10.795], [6.551, 6.223, 9.96], [7.812, 7.843, 14.154], [6.15, 9.936, 8.406], [1.002, 10.329, 8.254], [6.719, 3.706, 11.98], [3.392, 6.002, 7.636], [3.493, 7.612, 7.913], [7.05, 4.459, 13.389], [0.441, 7.893, 5.96], [5.853, 1.203, 6.445], [0.282, 7.858, 7.601], [1.754, 5.787, 7.703], [6.083, 5.442, 6.902], [0.201, 6.65, 9.984], [3.614, 8.91, 11.661], [0.398, 6.431, 8.412], [9.341, 2.633, 6.383], [8.065, 6.758, 10.216], [3.632, 2.635, 10.383], [2.081, 8.043, 5.688], [0.166, 2.857, 7.285], [4.703, 9.292, 6.278], [3.042, 4.062, 9.894], [6.062, 10.117, 6.79], [10.09, 9.16, 5.378], [5.908, 0.231, 14.639], [6.029, 2.026, 8.905], [3.089, 5.746, 12.652], [9.2, 10.286, 6.154], [0.802, 9.558, 9.671], [1.493, 3.774, 9.47], [0.147, 9.858, 11.118], [9.614, 5.577, 7.816], [9.943, 0.8, 11.446], [4.401, 1.712, 11.478], [9.681, 2.567, 9.647], [6.267, 6.156, 8.345], [4.339, 6.742, 12.79], [4.55, 5.86, 6.435], [3.38, 0.92, 12.489], [10.116, 6.56, 5.448], [7.469, 5.895, 6.128], [5.995, 3.833, 6.906], [8.076, 2.392, 7.363], [6.299, 0.568, 9.554], [6.261, 3.044, 15.982], [9.087, 5.544, 6.239], [8.817, 1.693, 10.682], [3.85, 4.76, 8.606], [9.498, 8.725, 11.262], [1.258, 9.767, 12.26], [5.474, 7.294, 10.519], [9.446, 7.132, 10.943], [6.465, 2.39, 7.388], [7.962, 2.741, 11.548], [1.639, 6.439, 12.91], [0.163, 6.454, 13.625], [6.702, 4.672, 20.963], [8.272, 0.936, 20.516], [4.753, 0.503, 22.612], [8.245, 1.764, 24.191], [10.006, 9.845, 20.996], [1.243, 5.676, 20.466], [5.374, 1.264, 16.22], [6.491, 2.916, 24.62], [7.544, 5.288, 18.642], [6.522, 9.246, 18.812], [9.992, 4.35, 23.089], [5.036, 4.791, 18.307], [4.753, 5.752, 22.607], [9.998, 0.474, 24.565], [1.242, 0.508, 22.608], [4.747, 7.012, 24.188], [2.97, 1.789, 20.805], [10.282, 2.26, 17.045], [10.001, 8.165, 24.618], [8.249, 8.48, 22.805], [4.75, 8.479, 22.8], [4.982, 6.195, 15.999], [2.515, 6.915, 19.73], [4.746, 1.764, 24.191], [6.524, 9.968, 20.845], [2.995, 3.204, 19.395], [9.956, 7.916, 17.329], [6.462, 3.558, 19.354], [1.586, 1.802, 18.716], [1.243, 1.765, 24.19], [10.186, 7.0, 20.312], [1.242, 3.232, 22.798], [1.245, 7.015, 24.185], [7.108, 8.06, 17.188], [9.624, 6.431, 12.372], [10.245, 2.998, 18.912], [6.502, 0.474, 24.563], [4.745, 3.226, 22.796], [2.995, 5.723, 24.55], [9.998, 9.602, 23.092], [8.241, 5.758, 22.608], [2.994, 4.345, 23.086], [8.243, 3.231, 22.8], [1.237, 5.756, 22.605], [8.241, 2.617, 19.044], [2.85, 4.418, 20.946], [7.869, 7.786, 19.748], [9.783, 8.655, 19.238], [1.234, 9.477, 19.072], [2.996, 8.162, 24.616], [6.344, 0.316, 17.524], [4.814, 0.833, 20.57], [9.866, 4.529, 20.706], [6.496, 5.723, 24.564], [10.192, 1.787, 20.495], [6.496, 8.164, 24.622], [3.147, 8.602, 19.073], [6.501, 9.598, 23.094], [8.253, 0.507, 22.609], [1.326, 0.466, 20.478], [8.296, 5.965, 20.46], [6.494, 4.349, 23.091], [6.515, 1.985, 20.777], [9.993, 2.916, 24.618], [2.996, 0.473, 24.558], [8.247, 7.012, 24.192], [2.994, 2.914, 24.616], [2.986, 9.727, 20.969], [8.442, 10.194, 18.952], [1.248, 8.482, 22.794], [9.992, 5.724, 24.56], [2.999, 9.598, 23.091], [1.068, 1.274, 14.483], [7.501, 9.808, 13.715], [6.067, 6.255, 17.544], [10.272, 5.086, 14.412], [1.02, 10.09, 16.32], [2.97, 8.522, 17.056], [3.29, 4.934, 15.863], [7.969, 4.006, 15.175], [4.606, 10.023, 19.083], [7.695, 5.994, 16.086], [5.433, 2.724, 12.223], [0.639, 3.154, 13.72], [0.053, 7.733, 14.666], [6.054, 8.876, 12.539], [2.804, 9.276, 14.219], [1.299, 4.39, 18.824], [8.59, 7.898, 15.968], [1.578, 3.445, 15.56], [3.31, 4.602, 13.81], [2.122, 6.522, 15.602], [8.492, 9.742, 15.638], [5.182, 7.554, 18.655], [1.396, 1.471, 16.356], [4.773, 2.354, 19.027], [3.336, 1.526, 16.479], [1.809, 8.506, 15.634]]}, "structure_after_r2SCAN": {"cell_angstrom": [10.5, 10.5, 30.0], "elements": "O O Si O O O O Si Si O O Si O O O Si O O Si Si Si O O Si O O O Si O O Si Si O O O O O Si Si O O O Si Si O O Si O O Si O O O O O O O O O Si O Si Si O O O O Si Si O O Si O Hf O Hf O Hf Hf O O Hf Hf O O O O Hf O O O O O O O Hf O Hf O Hf O Hf O O Hf O O Hf O O O Hf O Hf O O O O O Hf O O O Hf O O O O Hf Hf O Hf Hf Hf O O O Hf O O O O O Hf O Po Ta O O O Po Po O O O Po O O O O Ta O O O O O Ta O O Ta", "tags": "01110100010100111001001000001100110001001010111011101010000110101111011111221112112122221122211211111212211122222222111112111212122112122221122211111111111111111111111111", "positions_angstrom": [[2.293, 9.936, 7.354], [7.858, 0.518, 10.011], [4.973, 7.978, 11.878], [3.282, 4.972, 11.124], [10.026, 10.475, 7.56], [9.573, 2.28, 13.902], [7.614, 9.796, 6.251], [3.198, 8.731, 6.76], [0.568, 2.601, 8.827], [5.26, 0.464, 10.735], [9.346, 1.275, 5.463], [2.806, 9.777, 12.716], [1.461, 1.271, 8.835], [9.196, 4.045, 5.594], [6.456, 4.765, 10.804], [6.572, 6.187, 9.964], [7.803, 7.79, 14.134], [6.15, 9.936, 8.406], [1.002, 10.329, 8.254], [6.736, 3.629, 11.966], [3.392, 6.002, 7.636], [3.493, 7.612, 7.913], [7.16, 4.245, 13.407], [0.441, 7.893, 5.96], [5.853, 1.203, 6.445], [0.282, 7.858, 7.601], [1.754, 5.787, 7.703], [6.083, 5.442, 6.902], [0.238, 6.636, 9.976], [3.626, 8.857, 11.654], [0.398, 6.431, 8.412], [9.341, 2.633, 6.383], [8.091, 6.711, 10.201], [3.612, 2.528, 10.347], [2.081, 8.043, 5.688], [0.166, 2.857, 7.285], [4.703, 9.292, 6.278], [3.089, 3.99, 9.867], [6.062, 10.117, 6.79], [10.09, 9.16, 5.378], [6.073, 0.077, 14.868], [6.029, 2.026, 8.905], [3.301, 5.639, 12.595], [9.2, 10.286, 6.154], [0.788, 9.526, 9.647], [1.516, 3.758, 9.48], [0.156, 9.78, 11.112], [9.614, 5.577, 7.816], [9.948, 0.722, 11.408], [4.4, 1.634, 11.463], [9.695, 2.56, 9.661], [6.267, 6.156, 8.345], [4.463, 6.724, 12.782], [4.55, 5.86, 6.435], [3.402, 0.831, 12.484], [10.116, 6.56, 5.448], [7.469, 5.895, 6.128], [5.995, 3.833, 6.906], [8.076, 2.392, 7.363], [6.316, 0.562, 9.543], [6.843, 2.812, 16.156], [9.087, 5.544, 6.239], [8.838, 1.634, 10.655], [3.85, 4.76, 8.606], [9.53, 8.628, 11.314], [1.274, 9.717, 12.234], [5.523, 7.286, 10.509], [9.471, 7.047, 10.942], [6.465, 2.39, 7.388], [7.948, 2.64, 11.519], [1.794, 6.209, 12.74], [0.343, 6.158, 13.447], [7.39, 4.362, 20.748], [8.883, 0.641, 20.327], [5.45, 0.151, 22.382], [8.942, 1.413, 23.961], [10.703, 9.437, 20.774], [2.002, 5.352, 20.242], [5.838, 1.16, 16.569], [7.188, 2.564, 24.39], [8.168, 4.994, 18.415], [7.186, 8.959, 18.634], [10.688, 3.998, 22.859], [5.617, 4.507, 18.208], [5.449, 5.4, 22.377], [10.694, 0.122, 24.336], [1.938, 0.156, 22.378], [5.444, 6.66, 23.958], [3.645, 1.453, 20.464], [10.756, 2.255, 16.95], [10.697, 7.813, 24.388], [8.945, 8.129, 22.575], [5.446, 8.127, 22.57], [5.399, 5.908, 15.907], [3.287, 6.653, 19.711], [5.442, 1.413, 23.961], [7.158, 9.649, 20.616], [3.655, 2.862, 19.032], [10.718, 7.882, 16.917], [7.113, 3.267, 19.155], [2.048, 1.52, 18.58], [1.939, 1.413, 23.96], [10.878, 6.564, 19.808], [1.938, 2.88, 22.569], [1.941, 6.664, 23.955], [7.819, 7.718, 17.123], [9.694, 6.22, 12.293], [10.85, 2.782, 18.913], [7.198, 0.122, 24.333], [5.441, 2.874, 22.566], [3.691, 5.371, 24.321], [10.694, 9.25, 22.862], [8.937, 5.406, 22.378], [3.69, 3.994, 22.856], [8.939, 2.879, 22.571], [1.933, 5.404, 22.375], [8.887, 2.319, 18.936], [3.542, 4.02, 20.651], [8.544, 7.494, 19.632], [10.458, 8.365, 19.027], [1.896, 9.15, 18.918], [3.692, 7.811, 24.387], [7.129, 0.092, 17.459], [5.449, 0.498, 20.353], [10.576, 4.188, 20.519], [7.192, 5.371, 24.334], [10.799, 1.437, 20.405], [7.192, 7.812, 24.392], [3.812, 8.305, 18.894], [7.197, 9.246, 22.864], [8.95, 0.155, 22.38], [1.965, 0.153, 20.282], [8.966, 5.663, 20.23], [7.19, 3.998, 22.861], [7.115, 1.682, 20.576], [10.689, 2.564, 24.388], [3.692, 0.121, 24.329], [8.943, 6.66, 23.962], [3.69, 2.562, 24.386], [3.704, 9.428, 20.736], [9.124, 9.879, 18.782], [1.944, 8.13, 22.564], [10.688, 5.372, 24.331], [3.695, 9.246, 22.862], [1.473, 1.056, 14.467], [7.516, 9.758, 13.736], [6.592, 5.938, 17.355], [10.52, 4.755, 14.179], [1.603, 10.08, 16.433], [3.348, 8.146, 16.916], [3.551, 4.81, 15.735], [8.374, 3.789, 15.016], [5.224, 9.777, 18.754], [8.158, 5.743, 15.827], [5.428, 2.67, 12.18], [0.962, 2.79, 13.576], [0.202, 7.439, 14.443], [6.078, 8.929, 12.506], [2.787, 9.069, 14.191], [2.004, 4.125, 18.554], [9.037, 7.772, 15.662], [1.954, 3.308, 15.336], [3.629, 4.499, 13.715], [2.318, 6.314, 15.462], [8.977, 9.59, 15.414], [5.779, 7.296, 18.436], [1.849, 1.448, 16.352], [5.488, 1.984, 18.691], [3.766, 1.818, 16.673], [1.929, 8.3, 15.772]]}, "run_times": ["melt and quench of 2 cells with the learned potential PET-MAD, 64 runs (170 atoms): 2,126 to 9,686 s each on 4 vCPUs (AMD EPYC, Intel Xeon).", "r²SCAN relaxation, 126 runs (170 atoms): 477 to 2,727 s each on 16 vCPUs (AMD EPYC, Intel Xeon).", "HSE06 single point, 4 runs (170 atoms): 732 to 1,342 s each on 16 vCPUs (AMD EPYC, Intel Xeon)."]}